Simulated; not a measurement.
{"formula": "HoIr2", "space_group": "Fd-3m", "property": "relaxed structure and ground state", "method": {"name": "vdW-DF3-opt2", "program": "VASP 6.6.1", "in_general": "The crystal is relaxed with density functional theory in VASP, a plane-wave PAW code, using vdW-DF3-opt2, a nonlocal van der Waals functional, with spin. DFT starts from a learned potential's guess (PET-MAD or PET-OMat) where that lies near the starting structure, and from the starting structure too where the guess goes far. A few collinear magnetic orders are tried wherever a moment survives, and the relaxation keeps the starting symmetry unless such an order lowers it. All this is at 0 K, for perfectly ordered crystals, without zero-point energy, spin–orbit coupling or a Hubbard U. VASP gives the energies, forces and stresses, and our own optimiser moves the atoms and the cell, with the stress corrected for the finite cutoff.", "caveats": ["Holding 4f in the core can leave false steps in formation energy against La and Lu, which keep it in the valence. We haven't measured them in vdW-DF3-opt2. A frozen 4f shell overstates the lanthanides' contraction. In our r²SCAN tests against measured cells, insulators' volumes were typically 2% too large with Pr or Nd and 1 to 2% too small with Dy to Tm, against 0.5% too large with Y, La or Lu.", "Our PAW files hold the 4f electrons of Ho in the core, as those of a trivalent ion, so its 4f moments and levels are left out unless a method treats that shell by name."]}, "notes": ["Ho is calculated as trivalent, with its 4f electrons held in the core, so their moment and levels are left out.", "Holding 4f in the core can leave false steps in formation energy against La and Lu, which keep it in the valence. We haven't measured them in vdW-DF3-opt2. A frozen 4f shell overstates the lanthanides' contraction. In our r²SCAN tests against measured cells, insulators' volumes were typically 2% too large with Pr or Nd and 1 to 2% too small with Dy to Tm, against 0.5% too large with Y, La or Lu."], "values": {"volume_Å3_per_atom": 17.64, "density_g_per_cm3": 17.24, "formation_energy_eV_per_atom": -0.84, "band_gap_eV": 0.0, "magnetic_order_without_4f_moments": "none"}, "structure": {"origin_choice": 2, "cell": {"a": 7.508}, "sites": [["Ho", "8a", 0.125, 0.125, 0.125], ["Ir", "16d", 0.5, 0.5, 0.5]], "relaxed_in": "vdW-DF3-opt2", "starting_structure": "a measured one from the Crystallography Open Database", "before_relaxation": {"space_group": "Fd-3m", "origin_choice": 2, "cell": {"a": 7.503}, "sites": [["Ho", "8a", 0.125, 0.125, 0.125], ["Ir", "16d", 0.5, 0.5, 0.5]]}}, "measured": ["Measured at an unlisted temperature: a = 7.503 Å (Felcher and Koehler, Physical Review 131, 1518, 1963; COD 1523599). The relaxed volume is 0.2% larger."], "notes_on_the_results": {"notes": ["Relaxed HoIr₂: space group Fd-3m, 6 atoms in the primitive cell, 17.64 Å³ per atom, 17.24 g/cm³", "Neighbours: Ho has 12 Ir at 3.11 Å and 4 Ho at 3.25 Å. Ir has 6 Ir at 2.65 Å and 6 Ho at 3.11 Å [icosahedron].", "Formation energy: −0.840 eV per atom, from hcp Ho (space group P6_3/mmc) and fcc Ir (space group Fm-3m).", "Magnetism: no moments. No lower state came from starting with parallel or opposed spins. Ho's 4f moment is left out, since its 4f electrons are held in the core.", "Band gap (vdW-DF3-opt2): none, so it is a metal. The density of states at the Fermi level, averaged over about 0.1 eV, is 0.52 per eV per atom."]}, "run_times": {"this_calculation": ["VASP, vdW-DF3-opt2 single point, 9 runs (6 atoms): from 20 s (4×4×4 k-mesh, spin-polarised, light settings) to 73 s (6×6×6 k-mesh, spin-polarised, light settings) on 16 vCPUs, summing to 7.8 min.", "The learned potential PET-OMat, finite-difference Hessian to precondition DFT's relaxation (6 atoms): 9 s on 4 vCPUs (Intel Xeon).", "VASP, vdW-DF3-opt2 relaxation (6 atoms, 6×6×6 k-mesh, 2 steps): 49 s on 16 vCPUs (Intel Xeon).", "VASP, vdW-DF3-opt2 single point with band energies (6 atoms, 432 k-points, bands at 45 k-points): 46 s on 16 vCPUs (Intel Xeon).", "Together these used 2.5 vCPU-hours."]}}